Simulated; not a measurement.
{"formula": "Hg5O4Br2", "space_group": "Ibam", "property": "electronic permittivity and Born charges", "method": {"name": "HSE06 perturbation theory, with the ions held, on the structure from r²SCAN", "program": "dft", "known_error": "In our tests of HSE06 on 19 crystals without moments, the electronic permittivity was typically 2% from the measured one, and at worst 35% too low."}, "notes": ["The structure's stability wasn't tested in HSE06.", "The values leave out spin–orbit coupling."], "caution": "Some of these results are doubtful; see the notes after them.", "structure": {"cell": {"a": 6.247, "b": 12.058, "c": 11.678}, "sites": [["Hg", "4a", 0, 0, 0.25], ["Hg", "8g", 0, 0.3433, 0.25], ["Hg", "8j", 0.2148, 0.1421, 0], ["O", "16k", 0.2028, 0.1437, 0.178], ["Br", "8j", 0.2313, 0.3924, 0]], "relaxed_in": "r²SCAN", "starting_structure": "a measured one from the Crystallography Open Database"}, "values": {"electronic_permittivity": null, "refractive_index": null, "principal_refractive_indices": null, "birefringence": null, "reflectance_below_the_gap": null, "electronic_polarisability_Å3_per_formula_unit": null, "electronic_permittivity_tensor": null, "born_charges_e": null}, "ground_state": {"method": "r²SCAN", "program": "dft", "energy_above_hull_meV_per_atom": 0, "magnetic_order": "none"}, "notes_on_the_results": {"notes": ["The numbers that follow are only as calculated, and are too unsure to count as results. The response to a field didn't converge with the k-points of our usual mesh, and no finer one was run.", "Electronic permittivity ε∞, with the ions held: 5.27 along a, 4.90 along b and 5.31 along c, with a mean of 5.16. Well below the gap and above the vibrations, the mean gives a refractive index of 2.272, and the birefringence is 0.092.", "Born charges in e, as means over directions: Hg1 +2.88 (principal values +2.63, +2.93 and +3.10), Hg2 +2.05 (principal values +1.45, +1.62 and +3.09), Hg3 +2.40 (principal values +1.87, +2.23 and +3.09), O −2.08 (principal values −2.51, −2.27 and −1.46), Br −1.74 (principal values −2.01, −1.69 and −1.50).", "Where the gap without exact exchange is narrow or closed, as it is here, HSE06's electronic permittivity can be far off.", "The remaining notes are on the crystal's structure and ground state.", "The ground state's band edges weren't searched for again with spin–orbit coupling, so its gap with that may be too wide.", "In r²SCAN, a gap as narrow as this crystal's is often half the real one, or less."]}, "run_times": {"this_property": ["HSE06 single point (22 atoms, 24 k-points): 59 s on 16 vCPUs (Intel Xeon).", "HSE06 DFPT permittivity and Born charges with their ground state (22 atoms, 24 k-points): 60 min on 32 vCPUs (Intel Xeon).", "Together these used 32 vCPU-hours."]}}